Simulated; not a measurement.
{"formula": "Pd6Cu5Au", "space_group": "Cmmm", "property": "plasma frequency and Fermi velocity", "method": {"name": "r²SCAN", "program": "The DFT code and BoltzTraP2 26.3.1", "known_error": "In our tests on 28 metals, its plasma frequencies missed the measured ones by 13% in the median and were mostly too high, most of all in the magnets Fe and FeSn, at 1.7 and 2.6 times the measured."}, "notes": ["BoltzTraP2 interpolated the bands from 10912 irreducible k-points. The sums over the Fermi surface are at 300 K, without spin–orbit coupling. The plasma frequency is Drude's, unscreened. All electrons are taken to have one mean free path λ, which isn't calculated. Correlations that make electrons heavier are left out."], "values": {"plasma_frequency_eV": 5.18, "rms_fermi_velocity_1e5_m_per_s": 4.92, "resistivity_times_mean_free_path_1e-16_ohm_m2": 11.4, "lowest_plasma_frequency_eV": 4.91, "highest_plasma_frequency_eV": 5.63, "resistivity_times_mean_free_path_along_best_axis_1e-16_ohm_m2": 10.5, "resistivity_times_mean_free_path_along_worst_axis_1e-16_ohm_m2": 12.0}, "structure": {"cell": {"a": 4.226, "b": 12.698, "c": 6.179}, "sites": [["Pd", "4k", 0, 0, 0.2322], ["Pd", "8n", 0, 0.3282, 0.2443], ["Cu", "2b", 0.5, 0, 0], ["Cu", "4i", 0, 0.1668, 0], ["Cu", "4j", 0, 0.1636, 0.5], ["Au", "2c", 0.5, 0, 0.5]], "relaxed_in": "r²SCAN", "starting_structure": "a calculated one from the Alexandria database"}, "ground_state": {"method": "r²SCAN", "program": "dft", "energy_above_hull_meV_per_atom": 23, "magnetic_order": "none"}, "notes_on_the_results": {"notes": ["The plasma frequency is 5.63 eV along b, 4.99 along c and 4.91 along a, with a root mean square of 5.18. On their own k-mesh, these sums have 0.59 states per eV and atom at the Fermi level.", "The resistivity times λ is 10.5 × 10⁻¹⁶ Ω m² along b, 12.0 along a and 12.0 along c, with a harmonic mean of 11.4."]}, "run_times": {"this_property": ["r²SCAN single point with band energies, 33 runs (12 atoms, 270 k-points): from 13 s (bands at 682 k-points) to 62 s (bands at 320 k-points) on 16 vCPUs, summing to 19 min.", "BoltzTraP2, band interpolation and Boltzmann transport, 4 runs (12 atoms): from 25 s (12 bands, 220 irreducible k-points) to 29 s (12 bands, 1,463 irreducible k-points) on 4 vCPUs (Intel Xeon), summing to 1.9 min.", "BoltzTraP2, band interpolation and Boltzmann transport, 2 runs (12 atoms, 12 bands): 59 s (4,048 irreducible k-points) and 9.3 min (10,912 irreducible k-points) on 32 vCPUs (AMD EPYC).", "Together these used 11 vCPU-hours."]}}